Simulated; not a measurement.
{"material": "amorphous Si₈₈H₁₂ at 2.099 g/cm³", "nominal_atomic_percent": {"H": 12.0, "Si": 88.0}, "how_its_cells_were_made": "Learned potentials (NEPs) cooled 6 melts of about 109 atoms (starting temperature 2000 to 2400 K) at 4.9 to 83 K/ps, at the stated density. Of several coolings of each, the amorphous one of lowest energy was annealed by the learned potential PET-MAD. The amorphous ones were 6 from NEP89. VASP, in r²SCAN+rVV10 without spin, then relaxed each glass's atoms at 0 K. Springs hindered gas molecules from forming while it was hot. The density is an input. So fast a quench leaves far more dangling bonds than a real film has, and the composition may really crystallise or unmix.", "cell": "Number 3 of 6. One cell's values scatter about the glass's.", "atoms_in_the_cell": {"H": 14, "Si": 98}, "structure": {"method": "A learned potential's quench, last relaxed in r²SCAN+rVV10 by our DFT code.", "cubic_cell_side_angstrom": 12.983, "positions_angstrom": {"H": [[9.67, 12.53, 7.85], [3.98, 6.79, 10.67], [0.78, 10.71, 10.81], [3.33, 9.03, 12.58], [7.58, 10.9, 12.94], [2.85, 11.2, 11.73], [5.49, 10.43, 11.85], [8.74, 12.65, 10.09], [3.25, 0.86, 8.05], [8.58, 10.85, 2.07], [9.22, 8.73, 1.18], [1.76, 9.32, 9.69], [2.15, 12.21, 0.56], [12.47, 12.94, 12.05]], "Si": [[1.19, 11.14, 0.94], [5.75, 0.6, 5.07], [8.94, 5.87, 8.92], [2.37, 9.43, 6.69], [11.04, 12.53, 12.28], [12.58, 11.85, 2.46], [5.14, 12.84, 1.63], [2.91, 2.94, 10.28], [6.92, 9.92, 5.32], [7.75, 8.54, 10.85], [1.64, 1.38, 11.46], [6.29, 2.69, 6.02], [11.78, 4.79, 6.82], [5.76, 8.55, 1.43], [11.03, 10.26, 12.04], [2.88, 4.67, 0.33], [8.12, 5.43, 0.17], [12.64, 2.7, 10.9], [3.83, 11.46, 8.89], [4.16, 1.87, 8.69], [10.33, 10.68, 4.41], [7.58, 3.13, 0.5], [5.11, 0.35, 12.08], [10.5, 7.63, 8.69], [11.03, 6.03, 2.82], [12.85, 12.93, 4.62], [5.39, 2.53, 12.88], [4.08, 2.01, 1.71], [11.49, 2.23, 1.85], [10.85, 1.06, 5.37], [11.06, 1.98, 9.31], [0.82, 2.53, 2.46], [4.33, 3.49, 6.98], [10.0, 3.86, 8.17], [10.77, 0.02, 1.57], [4.37, 4.15, 11.61], [6.93, 4.05, 4.27], [0.19, 12.22, 6.85], [9.58, 9.32, 7.4], [12.23, 1.38, 7.35], [12.54, 6.93, 7.69], [3.42, 8.33, 0.94], [0.34, 9.94, 12.01], [7.66, 6.17, 10.89], [7.96, 2.57, 2.78], [0.53, 7.52, 11.76], [10.16, 2.66, 3.74], [4.31, 8.35, 5.96], [10.12, 8.48, 10.85], [1.11, 6.48, 9.54], [7.26, 6.3, 7.21], [8.95, 2.5, 11.72], [3.48, 12.79, 4.85], [3.77, 4.25, 2.46], [1.74, 1.39, 4.34], [4.03, 7.29, 3.98], [7.02, 0.41, 3.04], [8.41, 5.54, 5.21], [5.1, 5.47, 8.07], [1.02, 4.11, 9.56], [8.17, 2.44, 7.55], [1.72, 6.66, 0.64], [3.13, 12.48, 11.04], [3.03, 9.22, 8.91], [7.41, 2.74, 9.84], [10.6, 4.73, 4.77], [6.22, 11.78, 8.57], [1.67, 4.5, 3.59], [3.49, 6.95, 9.25], [2.1, 2.42, 0.53], [9.0, 0.3, 6.75], [0.21, 8.68, 6.09], [0.55, 3.34, 7.34], [2.31, 9.75, 2.43], [8.99, 8.96, 5.08], [10.69, 8.97, 0.94], [0.49, 6.44, 2.74], [7.48, 9.73, 8.77], [0.62, 8.57, 3.71], [5.51, 5.58, 3.28], [11.28, 7.22, 12.47], [6.65, 9.79, 12.56], [7.11, 6.71, 1.93], [6.07, 0.79, 9.89], [6.36, 8.49, 7.11], [2.56, 11.76, 6.85], [3.98, 11.25, 3.12], [2.21, 3.35, 5.68], [8.9, 7.13, 3.55], [11.06, 3.27, 12.66], [6.97, 12.07, 6.34], [5.36, 9.43, 3.65], [11.56, 10.48, 6.48], [11.75, 9.72, 2.87], [10.46, 5.35, 0.57], [6.02, 4.71, 10.09], [9.02, 12.04, 2.89], [9.74, 0.59, 10.7]]}}, "density": {"method": "It's an input.", "g_per_cm3": 2.1}, "pressure": {"method": "The static pressure at that density, in r²SCAN+rVV10 by our DFT code.", "known_error": "It was within 1.5 GPa of VASP's in 19 films. It depends on the quench, and isn't a prediction of a deposited film's stress.", "gpa": -1.6}, "thermal_conductivity": {"method": "Calculated by the harmonic theory of Allen and Feldman, in r²SCAN+rVV10 without spin, by our plane-wave PAW DFT code. That relaxed the cell's atoms again at its volume, to 0.003 eV/Å, and found its force constants by perturbation theory, at 500 eV and the k-point (¼, ¼, ¼). They were interpolated to 4×4×4 wavevectors, with the long-ranged forces of the Born charges. A mode's diffusivity sums its couplings to the others by the heat flux, and we gave that sum's delta function a Gaussian's standard deviation of 1.1 meV, which is four spacings of the lower half of the modes. The modes have Bose–Einstein statistics, and the structure is frozen at every temperature. Anharmonicity, the long free paths of sound waves, any electrons' heat and a film's interfaces are left out.", "known_error": "It failed its check, and can read far too low. For 17 films of silicon nitride, silicon and carbon at room temperature, it gave a median 0.7 of the measured value, and 0.4 to 1.0 for eight in ten. It told them apart no better than one constant does. Hydrogenated silicon came out at a third of the measured value, and a bulk diamond-like carbon at under a tenth. Three carbon films read 0.8 to 1.5 at room temperature, and 0.4 to 0.9 at 100 K.", "cautions": ["Some of these results are doubtful; see the notes after them."], "at_300_k_w_per_m_k": 0.704, "along_x_y_and_z_at_300_k_w_per_m_k": [0.764, 0.621, 0.726], "by_temperature_w_per_m_k": {"100 K": 0.434, "150 K": 0.563, "200 K": 0.635, "250 K": 0.678, "300 K": 0.704, "400 K": 0.732, "500 K": 0.747, "600 K": 0.755}, "notes_on_the_results": {"cautions": ["In this cell, halving or doubling the Gaussian changes the value at 300 K by 13%.", "In this cell, halving or doubling the Gaussian changes the value at 100 K by 19%."]}}, "dielectric_response": {"method": "Perturbation theory in r²SCAN+rVV10 by our DFT code, on a shifted 2×2×2 mesh, with the ions' part from the harmonic modes at Γ. One soft mode can dominate that part in a cell.", "known_error": "These weren't checked against measurements, and defect levels in a quenched cell's gap can inflate them. In 16 cells the electronic constant was a median 7% above that of a method in VASP, and the static one 11%.", "electronic_dielectric_constant": 13.7, "static_dielectric_constant": 14.4, "mean_born_charges_e": {"H": -0.68, "Si": 0.1}}, "run_times": ["r²SCAN+rVV10 relaxation, perturbation theory with a field and Allen–Feldman sums in our DFT code (112 atoms): 2,131 s on 16 vCPUs (AMD EPYC)."]}